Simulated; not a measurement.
{"formula": "Cr3MnAl2", "space_group": "P4mm", "property": "relaxed structure and formation energy", "method": {"name": "r²SCAN", "program": "dft", "known_error": "On magnetic metals in our tests, it missed measured formation enthalpies by 0.08 eV per atom and volumes by 2% on average. Its competing phases and elements may have used any of our builds. Put on one zero, their energies agreed within 0.13 meV per atom in nine of ten, but about one magnetic run in fifty ended in another state."}, "notes": ["A learned potential took the relaxation's first steps, and DFT finished it. No distortion of lower symmetry was looked for, except any that an order of spins or orbitals brings, so the crystal may be unstable against one.", "The hull is built from a list of measured and predicted phases of these elements, in the same method. Most of those were relaxed by a learned potential and then loosely by DFT, which in a few left the potential's cell as it was.", "In our tests the cohesive energies of 22 transition metals missed by 0.4 eV per atom on average, and a compound carries its elements' errors in proportion.", "The states at the Fermi level are averaged over about 0.1 eV.", "A label such as Cr1 counts that element's sites, in the structure's order.", "The formation energy is relative to antiferromagnetic bcc Cr, antiferromagnetic δ-Mn (lower in r²SCAN than its usual form) and fcc Al.", "Our list of phases has no other structure of this formula, so none was compared.", "The relaxed crystal is itself among the listed phases, one from the Materials Project.", "r²SCAN puts the magnetic metals Cr, Fe and Co too low in energy beside many of their compounds, so one that has been made can seem unstable, most of all where that element is among its competing phases. In our tests, the formation energies of CoSb, Co₂P, Zr₂Co, HfCo₂, FeGe, FeSi and Cr₃Si lay about 0.1 to 0.2 eV per atom above measured ones, but those of Pt's alloys with Cr or Fe (CrPt₃, FePt, FePt₃ and Fe₃Pt) lay about as far below.", "r²SCAN can give a metal moments that are too large, or that the real one lacks, and can choose the wrong order.", "r²SCAN's large moments on Cr made several metals' volumes over 5% too large in our tests."], "values": {"formation_energy_eV_per_atom": -0.148, "energy_above_hull_meV_per_atom": 49, "cohesive_energy_eV_per_atom": 3.63, "band_gap_eV": 0.0, "states_at_fermi_level_per_eV_per_atom": 0.44, "unenhanced_sommerfeld_coefficient_mJ_per_K2_per_mol_of_atoms": 1.04, "density_g_per_cm3": 5.37, "volume_Å3_per_atom": 13.65, "magnetic_order": "ferrimagnetic", "kind_of_order_is_decided_in_this_method": true, "net_moment_μB_per_formula_unit": 0.66, "dimensions_of_bonding": 3, "is_polar": true, "nearest_neighbours_Å": {"Cr–Cr": 2.53, "Cr–Mn": 2.55, "Mn–Al": 2.63, "Cr–Al": 2.64}, "neighbours": {"Cr1": "4 Mn at 2.55 Å, 5 Al (4 at 2.65 and 1 at 2.88 Å) and 5 Cr (4 at 3.05 and 1 at 3.07 Å)", "Cr2": "9 Cr (4 at 2.53, 4 at 3.05 and 1 at 3.07 Å) and 5 Al (4 at 2.64 and 1 at 2.86 Å)", "Cr3": "8 Cr (4 at 2.53 and 4 at 3.05 Å), 5 Al (4 at 2.65 and 1 at 2.85 Å) and 1 Mn at 3.05 Å", "Mn": "5 Cr (4 at 2.55 and 1 at 3.05 Å), 5 Al (4 at 2.63 and 1 at 2.91 Å) and 4 Mn at 3.05 Å", "Al1": "4 Mn at 2.63 Å, 6 Cr (4 at 2.65, 1 at 2.86 and 1 at 2.88 Å) and 4 Al at 3.05 Å", "Al2": "9 Cr (4 at 2.64, 4 at 2.65 and 1 at 2.85 Å), 1 Mn at 2.91 Å and 4 Al at 3.05 Å"}, "lowest_mixture_of_other_formulas": [{"formula": "Cr4Al", "space_group": "I4/m", "share_of_atoms": 0.556, "formation_energy_eV_per_atom": -0.113, "structure_is_from": "Alexandria"}, {"formula": "MnAl", "space_group": "P4/mmm", "share_of_atoms": 0.333, "formation_energy_eV_per_atom": -0.324, "structure_is_from": "the Materials Project"}, {"formula": "CrAl", "space_group": "Pm-3m", "share_of_atoms": 0.111, "formation_energy_eV_per_atom": -0.232, "structure_is_by_analogy": true}], "energy_above_that_mixture_meV_per_atom": 49}, "structure": {"cell": {"a": 3.049, "c": 8.81}, "sites": [["Cr", "1a", 0, 0, 0], ["Cr", "1a", 0, 0, 0.348], ["Cr", "1b", 0.5, 0.5, 0.4979], ["Mn", "1b", 0.5, 0.5, 0.8444], ["Al", "1a", 0, 0, 0.6728], ["Al", "1b", 0.5, 0.5, 0.1743]], "relaxed_in": "r²SCAN", "before_relaxation": {"source": "a calculated one from the Materials Project", "space_group": "P4mm", "cell": {"a": 3.053, "c": 8.811}, "sites": [["Cr", "1a", 0, 0, 0], ["Cr", "1a", 0, 0, 0.3472], ["Cr", "1b", 0.5, 0.5, 0.4975], ["Mn", "1b", 0.5, 0.5, 0.8439], ["Al", "1a", 0, 0, 0.6725], ["Al", "1b", 0.5, 0.5, 0.1741]]}}, "run_times": {"relaxation_and_ground_state": ["r²SCAN single point, 10 runs (spin-polarised): from 35 s (6 atoms, 486 k-points, light settings) to 8.7 min (12 atoms, 294 k-points, light settings) on 4 vCPUs, summing to 35 min.", "r²SCAN single point, 3 runs (12 atoms, spin-polarised, light settings): from 84 s to 5.5 min (both of those: 400 k-points) on 16 vCPUs (AMD EPYC), summing to 11 min.", "r²SCAN relaxation, 2 runs (spin-polarised): 19 s (6 atoms, 486 k-points, 7 steps) and 87 s (12 atoms, 216 k-points, 11 steps) on 4 vCPUs (Intel Xeon 6975P-C).", "r²SCAN relaxation (12 atoms, 210 k-points, spin-polarised, 6 steps): 4 s on one H100 GPU.", "r²SCAN single point, 17 runs (spin-polarised): from 8 s (6 atoms, 486 k-points, light settings) to 38 s (6 atoms, 1,024 k-points) on 4 vCPUs, summing to 5.3 min.", "r²SCAN single point, 9 runs (12 atoms, spin-polarised): from 7 s (324 k-points, light settings) to 27 s (400 k-points, light settings) on 16 vCPUs, summing to 2.1 min.", "r²SCAN single point (12 atoms, 243 k-points, spin-polarised, light settings): 3 s on one H100 GPU.", "r²SCAN relaxation, with its SCF unconverged (12 atoms, 243 k-points, spin-polarised): 9.4 min on 4 vCPUs (Intel Xeon Platinum 8259CL).", "r²SCAN relaxation (12 atoms, 243 k-points, spin-polarised, 11 steps): 7.3 min on 16 vCPUs (AMD EPYC).", "r²SCAN single point with band energies (6 atoms, 1,024 k-points, bands at 247 k-points, spin-polarised): 70 s on 4 vCPUs (Intel Xeon Platinum 8488C).", "Together these used 9.0 vCPU-hours and 7 s of an H100."]}}